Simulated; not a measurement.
{"formula": "Mn3CoB4", "space_group": "Pm", "property": "surface energy and work function", "of": {"face": "(1 0 0)", "terminations": ["CoB, with MnB at 1.06 Å beneath it as cut", "MnB, with MnB at 1.06 Å and MnB at 2.03 Å beneath it as cut"]}, "method": {"name": "r²SCAN on a slab", "program": "dft", "known_error": "In our r²SCAN tests on four faces of Fe and Ni, work functions were 0.25 to 1.0 eV too low, and Fe's mean surface energy matched measurement; other magnets' are untested."}, "notes": ["The slab was started in the crystal's magnetic order, and no other was tried at the face.", "The surface stress is rough: in our test on one face of a metal, it went from 0.8 to 1.9 N/m with the mesh and the thickness.", "The moments are sizes, for each element's outermost atoms, however deep those lie. Each is within a sphere whose radius is about 0.4 of its atom's shortest bond, so a change in that bond at the face changes the value by that alone.", "The cut breaks 24.8 Mn–B (2.14 to 2.20 Å), 24.8 Mn–Co (2.62 to 2.63 Å), 12.4 B–B (1.80 Å), 12.4 Co–B (2.13 to 2.18 Å) and 12.4 Mn–Mn (2.65 Å) bonds per nm², for the two new faces together.", "The slab's two sides differ, so its energy and stress are their means, and any pair of numbers is in the order of the terminations.", "The slab is bare and stoichiometric. A learned potential (PET-OMat) chose its cut and starting positions, from which r²SCAN relaxed it, with its middle held. A reconstruction may have been missed, and no other thickness was tried.", "The remaining notes are on the crystal's structure and ground state.", "r²SCAN puts the magnetic metals Cr, Fe and Co too low in energy beside many of their compounds, so one that has been made can seem unstable, most of all where that element is among its competing phases.", "r²SCAN can give a metal moments that are too large, or that the real one lacks, and can choose the wrong order."], "values": {"mean_surface_energy_J_per_m2": 2.83, "work_function_eV": [4.92, 4.63], "mean_tensile_surface_stress_averaged_over_directions_N_per_m": 2.0, "outer_atoms_move_out_from_slab_middle_A": [{"B": -0.07, "Co": -0.13}, {"Mn": 0.04, "B": -0.08}], "moment_within_spheres_of_topmost_atoms_μB": [{"Co": 1.14, "Mn": 2.54}, {"Co": 0.55, "Mn": 2.84}], "their_moment_within_spheres_in_the_crystal_μB": [{"Co": 0.57, "Mn": 2.15}, {"Co": 0.57, "Mn": 2.28}]}, "structure": {"cell": {"a": 4.052, "b": 2.979, "c": 5.414, "beta": 90.5}, "sites": [["Mn", "1a", 0, 0, 0], ["Mn", "1a", 0.2516, 0, 0.5003], ["Mn", "1b", 0.4935, 0.5, 0.8519], ["Co", "1b", 0.754, 0.5, 0.352], ["B", "1a", 0.4966, 0, 0.1486], ["B", "1a", 0.7571, 0, 0.6363], ["B", "1b", 0.2605, 0.5, 0.217], ["B", "1b", 0.9886, 0.5, 0.7064]], "relaxed_in": "r²SCAN", "starting_structure": "a calculated one from the Open Quantum Materials Database", "slab": {"atoms": 24, "thickness_A": 12.2, "surface_cell": {"a": 2.98, "b": 5.41, "gamma": 90.0}}}, "ground_state": {"method": "r²SCAN", "program": "dft", "energy_above_hull_meV_per_atom": 38, "magnetic_order": "ferromagnetic"}, "notes_on_the_results": {"notes": ["Another cut of this face gives 2.79 J/m², as the mean of its two sides."]}, "run_times": {"this_property": ["The learned potential PET-OMat, first guess at the structure, which DFT may not use (8 atoms): 9 s on 4 vCPUs (AMD EPYC).", "The learned potential PET-OMat, screening and relaxations of candidate slabs, 3 runs (at most 96 atoms): from 39 s (1 face) to 2.1 min (15 faces) on 16 vCPUs, summing to 3.4 min.", "r²SCAN relaxation in a fixed cell (48 atoms, 45 k-points, spin-polarised, cell with vacuum, 5 steps): 4.9 min on 16 vCPUs (AMD EPYC).", "r²SCAN single point, 2 runs (spin-polarised): 6 s (8 atoms, 3,234 k-points) and 10 s (48 atoms, 98 k-points, cell with vacuum) on one H100 GPU.", "r²SCAN relaxation in a fixed cell, 3 runs (spin-polarised, cell with vacuum): from 33 s (24 atoms, 91 k-points, 5 steps) to 2.9 min (48 atoms, 52 k-points, 8 steps) on 16 vCPUs, summing to 4.0 min.", "r²SCAN single point, 6 runs (spin-polarised): from 22 s (8 atoms, 3,192 k-points) to 94 s (24 atoms, 190 k-points, cell with vacuum) on 16 vCPUs, summing to 5.5 min.", "Together these used 4.8 vCPU-hours and 16 s of an H100.", "These runs were for 4 cuts of its faces together."]}}